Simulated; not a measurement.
{"formula": "SmRhSn", "space_group": "P-62m", "property": "Mössbauer parameters", "of": {"nucleus": "119Sn"}, "method": {"name": "r²SCAN", "program": "our DFT code", "known_error": "In our tests its isomer shifts missed 27 measured ones by 0.12 mm/s on average, and its splittings were typically a quarter off, and too large for tin(II)."}, "notes": ["The parameters are for atoms at rest. Velocities are for the γ ray of 23.87 keV. The splitting has the sign of eQVzz, for the excited level's tabulated quadrupole moment Q of −132 mb (Stone, IAEA, INDC(NDS)-0833, 2021).", "The isomer shift is against CaSnO₃ or SnO₂, from the density at the nucleus by a straight line that is fitted to the measured shifts of 27 sites. How well it ranks similar crystals hasn't been tested. Any hyperfine field from the 4f moments of Sm is left out.", "Spin–orbit coupling is left out, which can move the gradients at and beside Sn. In our tests it moved some heavy elements' by next to nothing, and Bi's in Bi₂Se₃ by over half.", "The remaining notes are on the crystal's structure and ground state.", "Sm is calculated as trivalent, with its 4f electrons held in the core, so their moment and levels are left out. Its PAW file is pslibrary's, regenerated with an added f projector that was set by agreement with VASP.", "The ground state's values with spin–orbit coupling are our DFT code's without it, plus the changes that VASP finds in r²SCAN, since our DFT code can't add it with our PAW files that hold 4f electrons in the core."], "caution": "The crystal's structure or ground state is in some doubt; see the notes after the results.", "values": {"sites": {"Sn": {"isomer_shift_mm_per_s": 1.74, "quadrupole_splitting_mm_per_s": 0.47, "Vzz_1e21_V_per_m2": -5.44, "asymmetry": 0.47, "Vzz_axis": "at right angles to c"}}}, "structure": {"cell": {"a": 7.551, "c": 3.948}, "sites": [["Sm", "3f", 0.4101, 0, 0], ["Rh", "1a", 0, 0, 0], ["Rh", "2d", "1/3", "2/3", 0.5], ["Sn", "3g", 0.7438, 0, 0.5]], "relaxed_in": "r²SCAN", "starting_structure": "a calculated one from the Materials Project"}, "ground_state": {"method": "r²SCAN", "program": "our DFT code", "energy_above_hull_meV_per_atom": 0, "magnetic_order_without_4f_moments": "none"}, "notes_on_the_results": {"notes": ["At Sn, a coarser mesh of k-points changes the quadrupole splitting by 0.03 mm/s.", "By Löwdin's projections, Sn's valence shell holds 1.34 s and 2.84 p electrons, of which the p orbital along the axis of Vzz holds 1.00 electrons, and the two across it 0.92 each on average. These counts move charge from anions to cations, so they compare only between sites with like neighbours, and to about 0.03 electron. In our tests an imbalance of under 0.2 electron followed the gradient poorly. In a few test crystals an s electron was worth about +3.6 mm/s of shift, and a p electron −0.4.", "The remaining notes are on the crystal's structure and ground state.", "Learned potentials relaxed some other structures of this formula and put them higher, and DFT didn't calculate them, so one may still be lower."]}, "run_times": {"this_property": ["Our DFT code, r²SCAN single point with electric field gradients (9 atoms, 2,541 k-points): 22 s on 16 vCPUs (AMD EPYC).", "Our DFT code, r²SCAN single point with electric field gradients (9 atoms, 1,296 k-points): 34 s on 4 vCPUs (AMD EPYC).", "Our DFT code, r²SCAN single point (9 atoms, 637 k-points): 41 s on 4 vCPUs (AMD EPYC).", "Together these used 11 vCPU-minutes."]}}